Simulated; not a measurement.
{"material": "amorphous Ti₃₇Si₃₃Nb₃₀ oxide", "nominal_atomic_percent": {"Nb": 9.52, "O": 68.25, "Si": 10.48, "Ti": 11.75}, "how_its_cells_were_made": "The learned potential PET-MAD-S 1.6 cooled 6 melts of about 102 atoms (starting temperature 3900 to 4200 K) at 86 to 92 K/ps, with its pressure corrected to DFT's, to 45% of their starting temperature, and then to 300 K in a few ps. VASP, in r²SCAN+rVV10 without spin, then relaxed each glass's atoms and volume at 0 K. Springs kept the hot anions from pairing. So fast a quench leaves more disorder than a real glass has, and the composition may really crystallise or unmix.", "cell": "Number 5 of 6. One cell's values scatter about the glass's.", "atoms_in_the_cell": {"Nb": 10, "O": 71, "Si": 11, "Ti": 12}, "structure": {"method": "A learned potential's quench, last relaxed in r²SCAN+rVV10 by our DFT code.", "cubic_cell_side_angstrom": 11.152, "positions_angstrom": {"Nb": [[9.96, 6.28, 3.62], [8.92, 3.85, 10.34], [0.89, 8.46, 4.75], [0.56, 3.05, 7.86], [7.32, 2.6, 4.96], [2.31, 11.05, 8.81], [2.38, 2.13, 5.21], [5.22, 0.25, 6.63], [1.33, 4.61, 10.8], [8.38, 10.46, 7.77]], "O": [[3.93, 5.94, 5.84], [0.31, 9.82, 2.66], [0.98, 2.76, 0.03], [10.51, 4.71, 10.97], [11.07, 7.48, 8.47], [6.35, 9.39, 2.59], [6.11, 6.2, 10.05], [6.6, 10.89, 7.97], [5.71, 2.45, 3.91], [0.8, 6.52, 3.85], [4.05, 10.95, 8.08], [3.4, 4.95, 10.79], [1.6, 7.89, 6.3], [10.62, 8.76, 0.31], [8.55, 2.15, 11.04], [4.11, 1.69, 6.15], [9.97, 0.09, 0.77], [10.16, 7.87, 4.84], [2.66, 8.97, 9.67], [2.29, 9.61, 1.04], [7.95, 7.4, 3.59], [4.49, 3.6, 1.86], [9.17, 6.65, 9.94], [7.39, 10.83, 0.32], [8.93, 0.2, 9.38], [8.81, 6.62, 7.26], [9.6, 0.24, 6.67], [4.95, 7.54, 3.89], [1.6, 0.26, 10.53], [0.39, 10.15, 5.39], [3.2, 5.84, 3.15], [10.45, 2.75, 9.08], [7.09, 3.91, 6.22], [5.56, 5.82, 1.38], [1.6, 4.31, 8.94], [6.44, 6.79, 5.82], [1.95, 1.63, 8.29], [8.93, 9.37, 2.25], [8.88, 5.57, 5.03], [10.34, 0.98, 4.14], [1.21, 9.96, 7.86], [1.83, 4.66, 1.59], [5.6, 4.97, 4.02], [4.92, 10.05, 5.42], [7.41, 7.58, 0.95], [1.8, 1.06, 1.87], [6.91, 1.0, 5.81], [5.63, 3.3, 10.62], [10.63, 4.44, 7.06], [2.36, 0.6, 4.3], [2.09, 3.8, 6.52], [4.7, 9.8, 11.12], [7.85, 4.92, 0.35], [8.34, 4.22, 8.63], [9.29, 2.95, 5.65], [3.31, 3.53, 4.11], [2.7, 6.62, 8.27], [3.58, 7.46, 0.66], [0.63, 1.6, 6.22], [8.01, 9.15, 6.23], [5.62, 1.3, 1.29], [1.0, 3.09, 4.12], [1.05, 6.51, 10.92], [10.58, 4.54, 3.19], [4.16, 10.56, 2.54], [3.46, 1.98, 11.14], [2.59, 9.03, 3.89], [8.4, 2.74, 3.33], [8.83, 8.86, 8.66], [4.52, 4.4, 8.12], [9.86, 6.68, 1.8]], "Si": [[10.79, 0.42, 5.58], [3.31, 8.92, 0.02], [10.3, 9.82, 1.51], [7.65, 8.41, 2.34], [4.79, 3.68, 3.47], [1.93, 1.52, 0.34], [5.2, 6.29, 4.89], [4.83, 2.52, 0.65], [8.71, 0.5, 10.96], [6.8, 6.18, 0.39], [9.45, 7.39, 8.55]], "Ti": [[2.12, 10.56, 2.56], [8.84, 4.63, 6.76], [4.51, 9.28, 3.8], [10.09, 2.81, 4.01], [3.13, 5.15, 7.25], [5.77, 10.64, 1.18], [1.61, 8.05, 8.24], [3.74, 5.83, 1.42], [8.08, 7.51, 5.59], [1.64, 4.77, 3.36], [4.96, 4.79, 9.8], [10.46, 6.97, 0.11]]}}, "density": {"method": "The volume that VASP's r²SCAN+rVV10 gave after the learned potential's quench.", "known_error": "It was 4% from the measured density (root mean square) in 45 oxide glasses and dense films.", "g_per_cm3": 3.53}, "thermal_conductivity": {"method": "Calculated by the harmonic theory of Allen and Feldman, in r²SCAN+rVV10 without spin, by our plane-wave PAW DFT code. That relaxed the cell's atoms again at its volume, to 0.003 eV/Å, and found its force constants by perturbation theory, at 500 eV and Γ. They were interpolated to 4×4×4 wavevectors, with the long-ranged forces of the Born charges. A mode's diffusivity sums its couplings to the others by the heat flux, and we gave that sum's delta function a Gaussian's standard deviation of 1.2 meV, which is four spacings of the lower half of the modes. The modes have Bose–Einstein statistics, and the structure is frozen at every temperature. Anharmonicity, the long free paths of sound waves, any electrons' heat and a film's interfaces are left out.", "known_error": "It usually reads low, and it failed its check on films. For about 55 bulk oxide glasses at room temperature, it gave a median 0.8 of the measured value, and 0.65 to 1.1 for eight in ten. About a quarter of those were measured as diffusivities, which we multiplied by our own heat capacities. For 19 oxide and nitride films the median was 0.8 too, but that range was 0.5 to 1.6, and it predicted the changes between one laboratory's films no better than assuming none. In–Zn and In–Ga–Zn oxides read 0.45 to 0.75, and no oxide of Hf or Zr could be checked. Other temperatures are nearly unchecked, and the cold values can be much lower still, as Si₃N₄'s was at 100 K.", "at_300_k_w_per_m_k": 0.87, "along_x_y_and_z_at_300_k_w_per_m_k": [0.853, 0.909, 0.85], "by_temperature_w_per_m_k": {"100 K": 0.431, "150 K": 0.599, "200 K": 0.717, "250 K": 0.805, "300 K": 0.87, "400 K": 0.96, "500 K": 1.01, "600 K": 1.05}}, "dielectric_response": {"method": "Perturbation theory in r²SCAN+rVV10 by our DFT code, on a shifted 2×2×2 mesh, with the ions' part from the harmonic modes at Γ. One soft mode can dominate that part in a cell.", "known_error": "These weren't themselves checked against measurements. In 356 oxide cells both constants were a median 2% above those of a method in VASP, whose static constant erred by about 25% against measured oxides. That one was 1.6 to 1.8 times too high for five of nine films with much La or Zr, and only 0.4 to 0.6 of the four highest measured constants, those of Nb₂O₅, SrTa₂O₆, LaLuO₃ and a bismuth borate.", "electronic_dielectric_constant": 3.91, "static_dielectric_constant": 14.6, "mean_born_charges_e": {"Nb": 5.96, "O": -2.26, "Si": 4.07, "Ti": 4.7}}, "run_times": ["r²SCAN+rVV10 relaxation, perturbation theory with a field and Allen–Feldman sums in our DFT code (104 atoms): 622 s on 16 vCPUs (AMD EPYC)."]}